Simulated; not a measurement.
{"film": "amorphous InGaZnO₄ of low density (4.75 g/cm³)", "defect": "one added H", "method": "Plane-wave PAW DFT in VASP 6.6.1, with the potentials In_d, Ga_d_GW, Zn, O and H, at 450 eV, in a periodic amorphous cell of about 72 metal atoms, made self-consistent at the one k-point (¼, ¼, ¼). Each run begins with a rough one in PBEsol, which in a charged cell gives a BRMIX warning, as it starts from neutral atoms. Every run is a single point at a structure that r²SCAN relaxed in our DFT code, in a cell that a learned potential had quenched. A defect's structure is a minimum from a search about one site. It needn't be the lowest there, nor its charge the stable one. The cell has one defect for about 100 O, and a uniform background cancels any charge. Its O are matched to the perfect film's by the least movement, which also names any vacant site, and a distance from the defect is from the nearest of that site and its H. The O K edge is the absorption of X-rays by one O's 1s electron, in the dipole approximation, as the mean of three polarisations. The cell is made self-consistent, without spin, with a whole 1s electron or half of one taken from that O and from the cell, in the meta-GGA r²SCAN or LAK. With that density held, the empty levels are found at four special k-points. A line's energy is its level, plus the cost in total energy of the whole hole in the same functional, plus one constant for each method, which puts crystalline ZnO's highest peak at 537.6 eV, the median of seven published spectra, which span 1.1 eV. Lines are Gaussians, 1 eV wide at half height, and there are no vibrations or excitations of a second electron. Everything is for 528 to 548 eV. The edge is where the cross-section first reaches 0.25 Mb, the mean energy is weighted by it, and a peak is a maximum that stands out by 3% of the highest. An initial-state shift is the depth of r²SCAN's 1s level with no hole, less the mean in the perfect cell. For that, the levels of the half of the atoms that lie furthest from the defect are aligned with the perfect cell's. The O is the hydroxyl's, or at a vacancy the one within 4 Å whose level the vacancy changes most, up or down. It's compared with the O at the same site of the perfect film. A film's spectrum would be the mean over all its O. The initial-state shifts aren't corrected for the charged defect's periodic images or background. In, Ga and Zn count as bonded to O within 2.65, 2.35 and 2.5 Å, and to H within 2.45, 2.2 and 2.25, and H to O within 1.3.", "film's_making": "The film is modelled by 8 cubic, periodic and stoichiometric cells of 168 atoms, with no surface and no hydrogen of their own. A learned potential cooled each from a melt, at 10 K/ps from 1,900 to 700 K, in a swollen box that it then released, which left it less dense, with wider voids. r²SCAN relaxed the cells to zero pressure, though a cube keeps a shear stress of about 1 GPa, and aged them: it put a vacancy (neutral, and +2) or a proton at each O, or a hydride beside each metal atom, relaxed, undid that and relaxed again, and kept any form that was over 0.04 eV lower with no O–O or metal–metal bond. A wider search can still find lower ones. A sputtered or ALD film isn't made so, and its structure may differ.", "known_errors": "At three sites in r²SCAN with a whole hole, a 3×3×3 mesh in place of the four k-points changed the cross-section by 1% on average, and moved the edge and peaks by at most 0.1 eV, though a faint peak can come or go. No larger cell was tried, and no second code has repeated a spectrum.", "lab_check": "Six measured peaks of crystalline β-Ga₂O₃, In₂O₃ and Mg(OH)₂ were compared with our nearest ones. On the scale that we had fixed beforehand, from the highest peaks of ZnO and MgO, r²SCAN's with a whole hole were 1.0 eV off on average, or 30% of the peaks' spacing, which misses our bar of 15%. That matched different peaks of MgO, so after seeing the spectra we set the scale here on ZnO alone. On it the miss is 0.5 eV (15%) with a whole hole in either functional, which is no fresh test. Half a hole does as well on the oxides, but gives no separate first peak in the hydroxide. The heights weren't checked, and we found no measured spectrum of a film like these or of a defect.", "series": "O K edges: added H atoms in amorphous InGaZnO₄ of low density (4.75 g/cm³)", "cell": {"name": "cell 8, site 152", "atoms_with_no_defect": "In24 Ga24 Zn24 O96", "side_Å": 13.98, "film's_density_g/cm³": 4.75}, "charge": "+1", "hydrogen_is": "a hydroxyl", "atoms_within_4_Å_of_the_defect_or_described_below,_by_their_numbers_in_this_cell,_xyz_in_Å": "H 168: 0.00 0.00 0.00; O 82: 0.35 0.68 -0.60; O 97: -2.23 -0.61 0.14; Zn 52: -0.39 0.34 -2.33; Ga 25: 0.28 2.43 0.26; Zn 68: -2.42 1.24 -0.35; O 163: -0.07 -2.70 -1.06; O 149: 0.66 2.05 1.98; O 139: -0.67 -0.97 2.74; Zn 70: 0.40 0.56 3.20; O 134: -1.46 2.94 -0.13; Zn 65: -2.37 -1.19 1.95; O 86: -2.14 1.22 -2.36; Ga 44: 1.67 -2.97 -0.69; O 165: 1.94 -2.90 1.18; In 4: 0.41 -2.73 2.71; O 131: 1.47 3.58 -0.54; In 10: -3.35 -1.89 -1.03", "about_this_form": ["The film doesn't go back once this defect is undone, so its changes include a lasting rearrangement."], "O": "atom 82", "is": "a hydroxyl's O", "neighbours_(and_how_many_O_each_metal_has)": "Zn at 1.91 Å (3 O), Ga at 1.95 Å (4 O); H at 0.972 Å", "from_the_defect_Å": 0.97, "in_the_perfect_film": "Zn at 1.84 Å (3 O), Ga at 1.86 Å (4 O), Zn at 2.00 Å (4 O)", "moved_from_there_Å": 0.04, "initial-state_shift_in_r²SCAN_eV": 1.19, "of_which_the_change_from_the_perfect_film_eV": 1.3, "absorption_in_the_perfect_film": {"cross-section_in_Mb_at_every_0.5_eV_from_528_eV": {"r²SCAN, whole hole": "0.00 0.00 0.00 0.00 0.00 0.02 0.09 0.17 0.26 0.42 0.69 0.88 0.93 1.00 0.97 0.92 0.86 0.77 0.69 0.66 0.69 0.77 0.79 0.69 0.52 0.39 0.35 0.35 0.38 0.39 0.37 0.37 0.37 0.36 0.34 0.34 0.37 0.39 0.40 0.39 0.35", "r²SCAN, half a hole": "0.00 0.00 0.00 0.00 0.01 0.04 0.09 0.15 0.23 0.37 0.54 0.72 0.88 0.98 0.97 0.93 0.95 0.93 0.87 0.83 0.89 1.04 1.10 0.93 0.68 0.54 0.50 0.51 0.52 0.49 0.46 0.44 0.41 0.39 0.38 0.40 0.42 0.44 0.45 0.42 0.40", "LAK, whole hole": "0.00 0.00 0.00 0.00 0.01 0.05 0.13 0.20 0.30 0.50 0.75 0.82 0.88 0.92 0.91 0.89 0.84 0.74 0.69 0.66 0.65 0.73 0.75 0.63 0.46 0.38 0.36 0.36 0.38 0.39 0.38 0.36 0.35 0.33 0.31 0.33 0.36 0.38 0.38 0.35 0.32"}, "peaks_in_eV_(and_Mb)": {"r²SCAN, whole hole": "534.6 (1.00), 538.8 (0.80), 542.3 (0.39), 547.0 (0.40)", "r²SCAN, half a hole": "534.7 (0.99), 538.9 (1.10), 546.8 (0.45)", "LAK, whole hole": "534.5 (0.92), 538.8 (0.76), 542.4 (0.39), 546.8 (0.38)"}, "edge_eV": {"r²SCAN, whole hole": 531.95, "r²SCAN, half a hole": 532.08, "LAK, whole hole": 531.8}, "mean_energy_eV": {"r²SCAN, whole hole": 538.5, "r²SCAN, half a hole": 538.85, "LAK, whole hole": 538.38}}, "absorption_with_the_defect": {"cross-section_in_Mb_at_every_0.5_eV_from_528_eV": {"r²SCAN, whole hole": "0.00 0.00 0.00 0.00 0.00 0.00 0.00 0.00 0.00 0.03 0.11 0.20 0.35 0.61 0.83 0.92 1.28 1.69 1.61 1.24 0.92 0.74 0.68 0.67 0.66 0.69 0.65 0.54 0.42 0.36 0.35 0.38 0.43 0.49 0.48 0.42 0.38 0.35 0.35 0.37 0.40", "r²SCAN, half a hole": "0.00 0.00 0.00 0.00 0.00 0.00 0.00 0.00 0.01 0.03 0.09 0.16 0.25 0.40 0.50 0.54 0.61 0.81 1.12 1.34 1.35 1.23 1.16 1.06 1.02 1.04 0.97 0.79 0.62 0.51 0.48 0.49 0.53 0.56 0.54 0.50 0.45 0.43 0.42 0.44 0.48", "LAK, whole hole": "0.00 0.00 0.00 0.00 0.00 0.00 0.00 0.00 0.01 0.06 0.14 0.23 0.41 0.69 0.86 0.97 1.35 1.60 1.43 1.14 0.91 0.72 0.66 0.64 0.62 0.64 0.63 0.53 0.41 0.37 0.36 0.38 0.43 0.47 0.45 0.40 0.35 0.33 0.34 0.36 0.39"}, "peaks_in_eV_(and_Mb)": {"r²SCAN, whole hole": "536.6 (1.72), 544.7 (0.49)", "r²SCAN, half a hole": "537.7 (1.37), 544.5 (0.56)", "LAK, whole hole": "536.5 (1.60), 544.6 (0.47)"}, "edge_eV": {"r²SCAN, whole hole": 533.7, "r²SCAN, half a hole": 533.98, "LAK, whole hole": 533.58}, "mean_energy_eV": {"r²SCAN, whole hole": 539.33, "r²SCAN, half a hole": 540.17, "LAK, whole hole": 539.24}}, "change_from_the_perfect_film_eV": {"edge": {"r²SCAN, whole hole": 1.75, "r²SCAN, half a hole": 1.9, "LAK, whole hole": 1.78}, "mean energy": {"r²SCAN, whole hole": 0.83, "r²SCAN, half a hole": 1.32, "LAK, whole hole": 0.86}}, "run_times": ["r²SCAN ground state, with core levels and field gradients, in VASP, 2 runs (168 to 169 atoms): 868 to 2,133 s each on 16 vCPUs (AMD EPYC).", "r²SCAN single point with a core hole, and its absorption at that density, in VASP, 2 runs (168 to 169 atoms): 4,237 to 5,858 s each on 16 vCPUs (AMD EPYC, Intel Xeon).", "r²SCAN single point with half a core hole, and its absorption at that density, in VASP, 2 runs (168 to 169 atoms): 4,089 to 4,846 s each on 16 vCPUs (AMD EPYC).", "LAK single point with a core hole, and its absorption at that density, in VASP, 2 runs (168 to 169 atoms): 3,048 to 4,773 s each on 16 vCPUs (AMD EPYC, Intel Xeon).", "LAK ground state, with core levels and field gradients, in VASP, 2 runs (168 to 169 atoms): 1,357 to 2,086 s each on 16 vCPUs (AMD EPYC, Intel Xeon)."]}